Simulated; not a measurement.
{"formula": "AlTaO4", "space_group": "Pbcn", "property": "elastic stiffness", "method": {"name": "r²SCAN, from the stresses under strains of about 1% with the atoms relaxed, at 0 K", "program": "dft", "known_error": "In our tests of r²SCAN on semiconductors and insulators without moments, the bulk modulus was typically 6% from the measured one (167 crystals), and the shear modulus 4%, mostly too high (57)."}, "notes": ["The constants are the independent ones, in Voigt's notation, with x along a and y in the plane of a and b.", "The first three moduli are a polycrystal's, as Hill's means of Reuss's and Voigt's bounds, and they give the sound speeds and the Debye temperature. The hydrostatic bulk modulus is a single crystal's, in the limit of zero pressure. The minimum conductivity is Cahill's estimate of what vibrations alone would carry in the same solid fully disordered, at high temperature, and isn't the crystal's.", "An elastically stable crystal can still have unstable vibrations.", "The values leave out spin–orbit coupling.", "The remaining notes are on the crystal's structure and ground state.", "In a wide-gap oxide of Ti, V, Nb, Ta, Mo or W, the gap in r²SCAN is typically 0 to 15% below the measured edge of absorption, by our tests."], "values": {"bulk_modulus_GPa": 262, "shear_modulus_GPa": 143, "young_modulus_GPa": 363, "poisson_ratio": 0.27, "elastically_stable": true, "elastic_constants_GPa": {"C11": 412, "C12": 183, "C13": 193, "C22": 441, "C23": 164, "C33": 427, "C44": 137, "C55": 222, "C66": 130}, "density_g_per_cm3": 7.52, "hydrostatic_bulk_modulus_GPa": 262, "bulk_modulus_bounds_GPa": [262, 262], "shear_modulus_bounds_GPa": [139, 147], "universal_anisotropy_index": 0.28, "bulk_over_shear_modulus": 1.83, "young_moduli_along_x_y_z_GPa": [293, 341, 320], "linear_compressibilities_along_x_y_z_per_TPa": [1.26, 1.27, 1.28], "longitudinal_sound_speed_km_per_s": 7.76, "transverse_sound_speed_km_per_s": 4.36, "mean_sound_speed_km_per_s": 4.85, "debye_temperature_K": 671, "minimum_lattice_thermal_conductivity_W_per_m_K": 2.0}, "measured": ["Measured: density 7.47 g/cm³ (alumotantite)."], "structure": {"cell": {"a": 4.473, "b": 11.287, "c": 4.758}, "sites": [["Al", "4c", 0, 0.0652, 0.25], ["Ta", "4c", 0, 0.3319, 0.25], ["O", "8d", 0.2261, 0.1873, 0.081], ["O", "8d", 0.2329, 0.0574, 0.577]], "relaxed_in": "r²SCAN", "starting_structure": "a measured one from the Crystallography Open Database"}, "ground_state": {"method": "r²SCAN", "program": "dft", "energy_above_hull_meV_per_atom": 0, "magnetic_order": "none"}, "run_times": {"this_property": ["r²SCAN relaxation in a fixed cell for the elastic constants, 7 runs (24 atoms, 80 k-points): from 10 s (4 steps) to 64 s (7 steps) on 16 vCPUs, summing to 3.8 min."]}}